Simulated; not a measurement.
{"formula": "Ag3SbS4", "space_group": "Pmn2_1", "property": "band gap under pressure", "method": {"name": "r²SCAN, from cells of slightly less and more volume with the shape and atoms relaxed, at 0 K", "program": "dft", "known_error": "In our tests of r²SCAN on nine mostly stiff crystals without moments, the gap's dE/d ln V was on average 1.0 eV from the measured one and its dE/dP 7 meV per GPa, though a soft crystal's error per GPa can be many times that."}, "notes": ["The slopes leave out spin–orbit coupling, which can change them.", "The remaining notes are on the crystal's structure and ground state.", "r²SCAN puts Cu's and Ag's filled d levels too high, so such a compound's gap is typically 0.6 to 1.1 eV too narrow, and can close."], "caution": "Some of these results are doubtful; see the notes after them.", "structure": {"cell": {"a": 8.063, "b": 7.106, "c": 6.762}, "sites": [["Ag", "2a", 0, 0.1532, 0], ["Ag", "4b", 0.2424, 0.3209, 0.4792], ["Sb", "2a", 0, 0.8233, 0.4928], ["S", "2a", 0, 0.1339, 0.6206], ["S", "2a", 0, 0.8206, 0.1428], ["S", "4b", 0.2404, 0.6618, 0.6065]], "relaxed_in": "r²SCAN", "starting_structure": "a calculated one from the Open Quantum Materials Database"}, "values": {"gap_slope_with_pressure_meV_per_GPa": 6.2, "gap_slope_with_log_volume_eV": -0.31, "least_direct_gap_slope_with_log_volume_eV": -0.31, "hydrostatic_bulk_modulus_GPa": 50.4}, "ground_state": {"method": "r²SCAN", "program": "dft", "energy_above_hull_meV_per_atom": 9, "band_gap_eV": 0.52, "band_gap_with_spin_orbit_eV": 0.51, "magnetic_order": "none"}, "notes_on_the_results": {"notes": ["With 2% less and more volume (steps of 0.02 in ln V), and the shape and atoms relaxed, the pressure changes by +1.05 and −0.97 GPa, which is a bulk modulus of 50.4 GPa. Each 1% of volume changes a by 0.46%, b by 0.28% and c by 0.27%.", "The r²SCAN gap changes by +9 meV when squeezed and by −3 meV when stretched, so dE/d ln V is −0.31 eV and dE/dP is 6.2 meV per GPa. The two sides differ, so that slope is rough.", "The gap stays direct, so the least direct gap has nearly the same slope.", "A slope of under 1 eV in the volume is within the method's error, so even its sign is unsure."]}, "run_times": {"this_property": ["r²SCAN relaxation in a fixed cell, 8 runs (16 atoms, 96 k-points): from 14 s (1 step) to 49 s (6 steps) on 16 vCPUs (AMD EPYC), summing to 3.6 min.", "r²SCAN single point with band energies, 3 runs (16 atoms, 72 k-points): from 17 s (bands at 30 k-points) to 18 s (bands at 46 k-points) on 16 vCPUs (AMD EPYC), summing to 52 s.", "Together these used 71 vCPU-minutes."]}}